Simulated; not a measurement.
{"property": "formation energy and charge levels of a defect in a 2D semiconductor or insulator", "host": "monolayer WSi₂N₄ (MoSi₂N₄ type (α₁))", "formula": "WSi2N4", "defect": "an adatom of H", "symbol": "H_ad", "series": ["Adatoms on monolayer WSi₂N₄, with what is put in changing", "Monolayers with H as an adatom, with the host changing"], "method": "Plane-wave PAW DFT in our DFT code, on a free-standing monolayer that repeats only in its plane, with no symmetry and no vibrations. r²SCAN+rVV10 made 80 rough relaxations in a cell of 112 sites at one k-point, from different sites, remade bonds, random moves and net spins, and from the lowest neutral shapes among 120 relaxations in the learned potential PET-MAD and in another. r²SCAN+rVV10 relaxed the lowest few at each charge in the main cell of 252 sites at Γ, and HSE06, which has no dispersion here, relaxed the lowest few of those, and each charge's shape at the next. r²SCAN+rVV10 also tried HSE06's lowest. rev-vdW-DF2 relaxed only r²SCAN+rVV10's lowest, or failing that HSE06's. Each of these three functionals has its own lattice, which is held. Forces were brought under 0.025 eV/Å. The charges from −2 to +2 were tried. The screened hybrid is a single point on HSE06's structure. It is r²SCAN with a share of exact exchange that follows the sheet's calculated screening, from 11% at short range to 100% at long range. Spin–orbit coupling is only in the values that name it, which are single points with any moment along the normal. Each listed charge's lowest state in the main cell was tested by our DFT code's search for lower electronic states. A charged cell is corrected to a lone defect by our own form of the dielectric-slab correction (after Komsa and others, Phys. Rev. X 4, 031044), with r²SCAN+rVV10's static polarisabilities and the far atoms' potentials.", "lab_check_and_known_error": "This kind missed its lab check for levels, sites and ionisation energies, and passed it for the type of doping. The levels were measured by tunnelling in Mo and W dichalcogenides on substrates, while these sheets are free, and are themselves uncertain by 0.1 to 0.35 eV. With spin–orbit shifts added, HSE06's one-electron levels missed 21 measured depths by 0.30 eV on average (14% of the gap, against a mark of 10%), mostly by being shallower, and ordered 87% of clearly different pairs rightly. Its charge transition levels missed 12 by 0.29 eV (15%), the screened hybrid's by 0.27 (14%), and both ordered only 55% rightly. HSE06 had the measured type of doping in 24 of 26 cases, and the site, shape or spin in 10 of 14, some of them measured on thicker crystals, and two hosts' ionisation energies missed by 3% on average. Before doubtful measurements were set aside those were 25 of 29, 10 of 15 and, for three hosts, 6%. No formation energy was checked against a measurement. In r²SCAN+rVV10, and mostly in Mo and W dichalcogenides, a cell about twice as large moved formation energies and levels by 0.02 eV on average (under 1% of the mean energy or gap), though a shallow carrier's can move by 0.2. In that functional VASP repeated 49 formation energies to 0.02 eV on average (0.7% of their mean size), and 99 levels to under 0.01 eV (0.3% of the gap). In 59 cases from across this kind, a search with three times the starts found an HSE06 state that was over 0.1 eV lower (4% of a typical gap) at 10 of 195 charges, by up to 0.85 eV, though at none in a Mo or W dichalcogenide.", "definitions": "A defect counts as named while its guests stay near their sites and no other atom leaves its own by most of a bond. Other defects of the same atoms, such as swaps, weren't searched in full. Charge transition levels are thermodynamic, between the lowest shapes and spins found at each charge, and include the weakly screened energy of charging a sheet in vacuum. Of the band gaps, only the screened hybrid's and G₀W₀'s have that energy too, so a level just beyond another method's edge (a negative depth) can be inside a free sheet's gap. The screened hybrid's depths can be a few tenths of an eV too large, as its gap is mostly wider than G₀W₀'s and lacks spin–orbit coupling. A substrate or a dielectric would narrow the gap, and make donors and acceptors shallower. A carrier spreads over the cell if its mean weight on the outer half of the atoms is over 60% of that on all. A charge that is only such a carrier isn't counted, and a method that doesn't hold a charge has no value for its levels. A defect that is positive at mid-gap acts as a donor, and one that is negative as an acceptor, while a neutral one may still be a deep trap. There two charges are given where a level lies within 0.1 eV, and a neutral defect's spread carrier counts as given up. The screening length is 2π times the in-plane polarisability. One-electron levels are Kohn–Sham eigenvalues above that method's valence band, aligned by the far atoms with no charge correction. They're among the ten bands on either side of the last filled one, less those that spread over the cell. Without spin or spin–orbit coupling each holds two electrons. HSE06's solid reservoirs have r²SCAN+rVV10's cells, which are scaled to its own minimum unless they hold layers, chains or molecules. In a limit that is rich in one of the host's elements, the monolayer sets the other's, and no further compound is considered. A method in which the monolayer is unstable against its elements has no such limits. Heights count from the bent sheet, and nearest atoms are in Å from the defect's middle, with z along the normal. Moments are Hirshfeld's. A small v is a vacancy.", "notes": ["At the charge +2, r²SCAN+rVV10 didn't hold a further hole at the defect.", "At the charge -2, r²SCAN+rVV10 didn't hold a further electron at the defect."], "host_values": {"lattice_constants_Å": {"HSE06": [2.889], "r²SCAN+rVV10": [2.892], "rev-vdW-DF2": [2.907]}, "bonds_in_HSE06_Å": {"Si–N": [1.73, 1.74], "W–N": [2.08]}, "band_gap_eV": {"HSE06": 2.64, "screened hybrid": 3.26, "r²SCAN+rVV10": 2.24, "rev-vdW-DF2": 2.08, "r²SCAN+rVV10 with spin–orbit coupling": 2.23, "G₀W₀ from r²SCAN, on HSE06's structure": 3.07}, "valence_band_from_the_vacuum_eV": {"HSE06": -5.48, "screened hybrid": -5.79, "r²SCAN+rVV10": -5.22, "rev-vdW-DF2": -5.35, "r²SCAN+rVV10 with spin–orbit coupling": -5.22}, "static_screening_length_in_r²SCAN+rVV10_Å": 46.8, "formation_energy_eV_per_formula_unit": {"HSE06": -7.08, "r²SCAN+rVV10": -7.95, "rev-vdW-DF2": -7.24}}, "formation_energy_when_neutral_eV": {"from H₂ gas": {"HSE06": 1.82, "r²SCAN+rVV10": 1.57, "rev-vdW-DF2": 1.49}}, "energy_released_as_the_free_neutral_atom_joins_the_sheet_eV": {"HSE06": 0.44, "r²SCAN+rVV10": 0.76, "rev-vdW-DF2": 0.94}, "charge_with_the_Fermi_level_at_mid_gap": {"HSE06": "-1", "screened hybrid": "-1", "r²SCAN+rVV10": "-1", "rev-vdW-DF2": "-1"}, "charges_stable_within_the_gap": {"HSE06": [1, -1], "screened hybrid": [1, -1]}, "charge_transition_levels": [{"transition": "(+1/0)", "from_the_vacuum_eV": {"HSE06": -3.94, "screened hybrid": -4.07, "r²SCAN+rVV10": -4.25, "rev-vdW-DF2": -4.51, "r²SCAN+rVV10 with spin–orbit coupling": -4.26}, "above_the_valence_band_eV": {"HSE06": 1.54, "screened hybrid": 1.72, "r²SCAN+rVV10": 0.97, "rev-vdW-DF2": 0.84, "r²SCAN+rVV10 with spin–orbit coupling": 0.96}, "below_the_conduction_band_eV": {"HSE06": 1.1, "screened hybrid": 1.54, "r²SCAN+rVV10": 1.28, "rev-vdW-DF2": 1.24, "r²SCAN+rVV10 with spin–orbit coupling": 1.27}, "notes_on_the_results": {"caution": ["In HSE06 the charge 0 is never the lowest (negative U)."]}}, {"transition": "(0/-1)", "from_the_vacuum_eV": {"HSE06": -4.74, "screened hybrid": -4.7, "r²SCAN+rVV10": -4.6, "rev-vdW-DF2": -4.74, "r²SCAN+rVV10 with spin–orbit coupling": -4.6}, "above_the_valence_band_eV": {"HSE06": 0.74, "screened hybrid": 1.09, "r²SCAN+rVV10": 0.62, "rev-vdW-DF2": 0.61, "r²SCAN+rVV10 with spin–orbit coupling": 0.62}, "below_the_conduction_band_eV": {"HSE06": 1.9, "screened hybrid": 2.17, "r²SCAN+rVV10": 1.63, "rev-vdW-DF2": 1.47, "r²SCAN+rVV10 with spin–orbit coupling": 1.61}, "notes_on_the_results": {"caution": ["In HSE06 the charge 0 is never the lowest (negative U)."]}}, {"transition": "(+1/-1)", "from_the_vacuum_eV": {"HSE06": -4.34, "screened hybrid": -4.39, "r²SCAN+rVV10": -4.43, "rev-vdW-DF2": -4.62, "r²SCAN+rVV10 with spin–orbit coupling": -4.43}, "above_the_valence_band_eV": {"HSE06": 1.14, "screened hybrid": 1.41, "r²SCAN+rVV10": 0.79, "rev-vdW-DF2": 0.72, "r²SCAN+rVV10 with spin–orbit coupling": 0.79}, "below_the_conduction_band_eV": {"HSE06": 1.5, "screened hybrid": 1.85, "r²SCAN+rVV10": 1.45, "rev-vdW-DF2": 1.36, "r²SCAN+rVV10 with spin–orbit coupling": 1.44}}], "agreement_of_the_methods": "HSE06, r²SCAN+rVV10 and rev-vdW-DF2 agree on the sign of the formation energy from the elements, and span 0.33 eV, or 18% of the largest. HSE06, screened hybrid, r²SCAN+rVV10 and rev-vdW-DF2 agree on its charge at mid-gap. From the vacuum, the 4 functionals' (+1/0) levels span 0.57 eV, or 22% of HSE06's gap. From the vacuum, the 4 functionals' (0/-1) levels span 0.14 eV, or 5% of HSE06's gap. From the vacuum, the 4 functionals' (+1/-1) levels span 0.28 eV, or 11% of HSE06's gap.", "states": [{"charge": 1, "method": "HSE06", "net_spin_μB": 0, "structure": "One H lies 1.08 Å beyond the sheet's outer plane of atoms, in line with a site of N along the normal, with 1 N at 1.03 Å.", "Bader_charges_e": ["H +0.45"], "one_electron_levels_in_the_gap_eV": {"HSE06": [], "r²SCAN+rVV10 with spin–orbit coupling": []}, "charge_correction_eV": 1.19, "nearest_atoms": ["H 0.00 0.00 4.55", "N 0.00 0.00 3.52", "Si -1.52 0.87 2.93", "Si 1.52 0.87 2.93", "Si 0.00 -1.76 2.93", "N -1.44 2.50 3.47", "N 1.45 2.50 3.47", "N -2.89 -0.01 3.47", "N 2.89 -0.01 3.47", "N -1.44 -2.51 3.47", "N 1.45 -2.51 3.47"], "next_states_found": [{"higher_by_eV": {"HSE06": 1.66}, "net_spin_μB": 0, "structure": "One Si lies 1.09 Å outwards from a site of Si, with 1 H at 1.47 Å and 3 N at 1.76 Å. From it, that site's other neighbours are 1 N at 2.96 Å. One H lies 2.56 Å outwards from a site of Si, with 1 Si at 1.47 Å."}]}, {"charge": 0, "method": "HSE06", "net_spin_μB": 1, "structure": "One Si lies 1.07 Å outwards from a site of Si, with 1 H at 1.47 Å and 3 N at 1.76 Å. From it, that site's other neighbours are 1 N at 2.92 Å. One H lies 2.55 Å outwards from a site of Si, with 1 Si at 1.47 Å.", "largest_moments_μB": ["N 0.20", "W 0.07", "W 0.07", "W 0.07"], "Bader_charges_e": ["Si +3.09", "H -0.69"], "one_electron_levels_in_the_gap_eV": {"HSE06": ["0.56: down, empty, 47% on N, 47% on W, 6% on Si"], "r²SCAN+rVV10 with spin–orbit coupling": ["0.28: empty"]}, "nearest_atoms": ["Si 0.00 0.00 4.05", "H 0.00 0.00 5.52", "N -1.46 -0.84 3.54", "N 0.00 1.68 3.54", "N 1.46 -0.84 3.54", "N 0.00 0.00 1.13", "Si 1.43 -2.48 2.97", "Si 1.43 2.48 2.97", "Si 2.86 0.00 2.97", "Si -1.43 -2.48 2.97", "Si -2.86 0.00 2.97", "Si -1.43 2.48 2.97"], "next_states_found": [{"higher_by_eV": {"HSE06": 0.67}, "net_spin_μB": 1, "structure": "One H lies 1.07 Å beyond the sheet's outer plane of atoms, in line with a site of N along the normal, with 1 N at 1.02 Å."}]}, {"charge": -1, "method": "HSE06", "net_spin_μB": 0, "structure": "One Si lies 1.02 Å outwards from a site of Si, with 1 H at 1.48 Å and 3 N at 1.76 Å. From it, that site's other neighbours are 1 N at 2.82 Å. One H lies 2.50 Å outwards from a site of Si, with 1 Si at 1.48 Å.", "Bader_charges_e": ["Si +3.09", "H -0.70"], "one_electron_levels_in_the_gap_eV": {"HSE06": ["0.27: filled, 51% on W, 43% on N, 6% on Si"], "r²SCAN+rVV10 with spin–orbit coupling": ["0.28 (×2): filled"]}, "charge_correction_eV": 1.12, "nearest_atoms": ["Si 0.00 0.00 4.00", "H 0.00 0.00 5.48", "N -1.47 -0.85 3.55", "N 0.00 1.70 3.55", "N 1.47 -0.85 3.55", "N 0.00 0.00 1.18", "Si 2.86 0.00 2.97", "Si -2.86 0.00 2.97", "Si 1.43 -2.48 2.97", "Si 1.43 2.48 2.97", "Si -1.43 -2.48 2.97", "Si -1.43 2.48 2.97"]}], "lowest_neutral_shapes_of_the_search": [{"method": "r²SCAN+rVV10, roughly, in the small cell", "above_the_lowest_eV": 0.0, "net_spin_μB": 1, "structure": "One Si lies 1.08 Å outwards from a site of Si, with 1 H at 1.47 Å and 3 N at 1.76 Å. From it, that site's other neighbours are 1 N at 2.93 Å. One H lies 2.56 Å outwards from a site of Si, with 1 Si at 1.47 Å."}, {"method": "r²SCAN+rVV10, roughly, in the small cell", "above_the_lowest_eV": 0.6, "net_spin_μB": 1, "structure": "One H lies 2.48 Å beyond the sheet's outer plane of atoms, in line with a site of Si along the normal, with 1 Si at 2.97 Å. No covalent bond's length joins the H to the sheet."}, {"method": "r²SCAN+rVV10, roughly, in the small cell", "above_the_lowest_eV": 0.61, "net_spin_μB": 1, "structure": "One H lies 2.56 Å beyond the sheet's outer plane of atoms, in line with a site of W along the normal, with 3 Si at 3.45, 3.47 and 3.49 Å. No covalent bond's length joins the H to the sheet."}, {"method": "r²SCAN+rVV10, roughly, in the small cell", "above_the_lowest_eV": 1.07, "net_spin_μB": 1, "structure": "One H lies 1.21 Å beyond the sheet's outer plane of atoms, in line with a site of N along the normal, with 1 N at 1.03 Å."}], "run_times": ["r²SCAN+rVV10 single point in our DFT code (112 atoms): 21 s on 4 vCPUs (AMD EPYC).", "r²SCAN+rVV10 rough relaxations of the search, up to eight in turn, in our DFT code, 13 runs (113 atoms): 374 to 15,814 s each on 4 vCPUs (AMD EPYC, AMD EPYC 9755, Intel Xeon).", "relaxations with a learned potential, and not DFT (113 atoms): 10 s on one shared H100.", "relaxations with the learned potential PET-MAD, and not DFT (113 atoms): 444 s on 16 vCPUs (AMD EPYC).", "r²SCAN+rVV10 single point in our DFT code, 5 runs (252 to 253 atoms): 49 to 228 s each on 16 vCPUs (AMD EPYC, AMD EPYC 9755, Intel Xeon Platinum 8488C).", "r²SCAN+rVV10 relaxation in our DFT code, 5 runs (253 atoms): 72 to 347 s each on 16 vCPUs (AMD EPYC, Intel Xeon).", "HSE06 single point in our DFT code (252 atoms): 15 s on one H200.", "HSE06 relaxation in our DFT code, 5 runs (253 atoms): 16 to 30 s each on one H100.", "r²SCAN+rVV10 relaxation in our DFT code, in which at least one calculation stopped for want of memory, 2 runs (253 atoms): 1,849 to 3,200 s each on 16 vCPUs (AMD EPYC 9755, Intel Xeon 6975P-C).", "r²SCAN+rVV10 relaxation in our DFT code, 2 runs (253 atoms): 75 to 80 s each on one H100.", "HSE06 search for a lower electronic state in our DFT code, 3 runs (253 atoms): 62 to 67 s each on one H100.", "r²SCAN+rVV10 search for a lower electronic state in our DFT code, 3 runs (253 atoms): 493 to 502 s each on 16 vCPUs (AMD EPYC 9755, Intel Xeon 6975P-C).", "screened hybrid single point in our DFT code (252 atoms): 31 s on one H200.", "screened hybrid single point with a search for a lower electronic state in our DFT code, 3 runs (253 atoms): 52 to 125 s each on one H100.", "rev-vdW-DF2 single point in our DFT code (252 atoms): 57 s on 16 vCPUs (AMD EPYC).", "rev-vdW-DF2 relaxation with a search for a lower electronic state in our DFT code, 3 runs (253 atoms): 141 to 393 s each on 16 vCPUs (AMD EPYC 9755, Intel Xeon 6975P-C).", "r²SCAN+rVV10 spin–orbit single point in our DFT code (252 atoms): 18 s on one H200.", "r²SCAN+rVV10 spin–orbit single point with a search for a lower electronic state in our DFT code, 3 runs (253 atoms): 26 to 46 s each on one H100."]}